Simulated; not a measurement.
{"formula": "KAl(NH2)4", "space_group": "C222_1", "property": "relaxed structure and formation energy", "method": {"name": "r²SCAN", "program": "dft", "known_error": "On compounds other than oxides and halides in our tests, it missed measured formation enthalpies by 0.06 eV per atom and volumes by 1.6% on average. Its competing phases and elements may have used any of our builds. Put on one zero, their energies agreed within 0.13 meV per atom in nine of ten, but about one magnetic run in fifty ended in another state."}, "notes": ["A learned potential took the relaxation's first steps, and DFT finished it. No distortion of lower symmetry was looked for, except any that an order of spins or orbitals brings, so the crystal may be unstable against one.", "The hull is built from a list of measured and predicted phases of these elements, in the same method. Most of those were relaxed by a learned potential and then loosely by DFT, which in a few left the potential's cell as it was.", "The formation energy leaves out zero-point energy, which matters with so much hydrogen, and in our tests those of compounds rich in N–H bonds lay 0.06 to 0.19 eV per atom below their measured enthalpies.", "A label such as N1 counts that element's sites, in the structure's order.", "The formation energy is relative to bcc K, fcc Al, N₂ molecules and H₂ molecules.", "The gap in r²SCAN is typically 20 to 30% too narrow, by our tests."], "caution": "Some of these results are doubtful; see the notes after them.", "structure": {"cell": {"a": 5.774, "b": 10.014, "c": 9.762}, "sites": [["K", "4b", 0, 0.2428, 0.25], ["Al", "4a", 0.4462, 0, 0], ["N", "8c", 0.1537, 0.3637, 0.96], ["N", "8c", 0.2533, 0.0173, 0.8501], ["H", "8c", 0.08, 0.0278, 0.8601], ["H", "8c", 0.1095, 0.2711, 0.9276], ["H", "8c", 0.1975, 0.1456, 0.514], ["H", "8c", 0.2126, 0.4786, 0.744]], "relaxed_in": "r²SCAN", "before_relaxation": {"source": "a calculated one from the Open Quantum Materials Database", "space_group": "C222_1", "cell": {"a": 5.661, "b": 9.796, "c": 9.552}, "sites": [["K", "4b", 0, 0.2441, 0.25], ["Al", "4a", 0.4406, 0, 0], ["N", "8c", 0.1554, 0.362, 0.9578], ["N", "8c", 0.2451, 0.0196, 0.8464], ["H", "8c", 0.0666, 0.0281, 0.8564], ["H", "8c", 0.1136, 0.2653, 0.9264], ["H", "8c", 0.1903, 0.1438, 0.5127], ["H", "8c", 0.2173, 0.4773, 0.7494]]}}, "values": {"formation_energy_eV_per_atom": -0.568, "energy_above_hull_meV_per_atom": 0, "cohesive_energy_eV_per_atom": 3.59, "band_gap_eV": 3.48, "gap_is_direct": false, "least_direct_gap_eV": 3.68, "density_g_per_cm3": 1.53, "volume_Å3_per_atom": 10.08, "magnetic_order": "none", "dimensions_of_bonding": 3, "is_polar": false, "nearest_neighbours_Å": {"N–H": 1.01, "Al–N": 1.85, "K–N": 2.96}, "neighbours": {"K": "8 N at 2.96 to 3.20 Å", "Al": "4 N (2 at 1.85 and 2 at 1.86 Å) [AlN₄ tetrahedron, angles 100 to 119°]", "N1 and N2": "2 H at 1.01 to 1.02 Å (107 to 109° apart), 1 Al at 1.85 to 1.86 Å and 2 K at 2.96 to 3.20 Å", "H1, H2 and H3": "1 N at 1.01 Å, facing 1 N at 2.78 to 2.99 Å (N–H···N 127 to 148°, beyond van der Waals contact)", "H4": "1 N at 1.02 Å, facing 1 N at 2.43 Å (N–H···N 174°)"}, "shortest_distances_of_other_pairs_Å": {"K–Al": 3.56}, "lowest_mixture_of_other_formulas": [{"formula": "K(NH3)2NH2", "space_group": "C222_1", "share_of_atoms": 0.857, "formation_energy_eV_per_atom": -0.374, "structure_is_from": "the Materials Project"}, {"formula": "AlN", "space_group": "P6_3mc", "share_of_atoms": 0.143, "formation_energy_eV_per_atom": -1.631, "structure_is_from": "the Materials Project"}], "energy_above_that_mixture_meV_per_atom": -15}, "measured": ["Measured on KAl(NH2)4 (α, orthorhombic): density 1.47 g/cm³ (calculated from X-ray cell)."], "notes_on_the_results": {"notes": ["Learned potentials relaxed some other structures of this formula and put them higher, and DFT didn't calculate them, so one may still be lower.", "The relaxed crystal is itself among the listed phases, one from OQMD.", "No moments survive from a start with parallel spins.", "The band gap is indirect, from the zone-boundary point k = (0, 1, 0) to Γ. The least direct gap lies at Γ. Here k is in the reciprocal axes of the conventional cell."]}, "run_times": {"relaxation_and_ground_state": ["The learned potential PET-MAD, first guess at the structure, which DFT may not use (28 atoms): 15 s on 4 vCPUs (AMD EPYC).", "r²SCAN single point (28 atoms, 32 k-points, spin-polarised): 28 s on 4 vCPUs (Intel Xeon).", "r²SCAN single point (28 atoms, 128 k-points): 9 s on 16 vCPUs (Intel Xeon).", "r²SCAN relaxation (28 atoms, 32 k-points, 7 steps): 11 s on 16 vCPUs (Intel Xeon).", "r²SCAN single point with band energies (28 atoms, 32 k-points, bands at 56 k-points): 5 s on 16 vCPUs (AMD EPYC).", "r²SCAN single point with band energies (28 atoms, 32 k-points, bands at 8 k-points): 17 s on 4 vCPUs (Intel Xeon).", "Together these used 11 vCPU-minutes."]}}